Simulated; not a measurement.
{"formula": "Sr3Pt2Al2", "space_group": "Pbcm", "property": "plasma frequency and Fermi velocity", "method": {"name": "r²SCAN", "program": "The DFT code and BoltzTraP2 26.3.1", "known_error": "In our tests on 28 metals, its plasma frequencies missed the measured ones by 13% in the median and were mostly too high, most of all in the magnets Fe and FeSn, at 1.7 and 2.6 times the measured."}, "notes": ["BoltzTraP2 interpolated the bands from 2499 irreducible k-points. The sums over the Fermi surface are at 300 K, without spin–orbit coupling. The plasma frequency is Drude's, unscreened. All electrons are taken to have one mean free path λ, which isn't calculated. Correlations that make electrons heavier are left out."], "structure": {"cell": {"a": 6.235, "b": 8.263, "c": 14.082}, "sites": [["Sr", "4d", 0.1391, 0.229, 0.25], ["Sr", "8e", 0.3596, 0.6071, 0.5973], ["Pt", "8e", 0.131, 0.5261, 0.092], ["Al", "4c", 0.0945, 0.25, 0], ["Al", "4d", 0.3235, 0.5795, 0.25]], "relaxed_in": "r²SCAN", "starting_structure": "a calculated one from the Alexandria database"}, "values": {"plasma_frequency_eV": 2.0, "rms_fermi_velocity_1e5_m_per_s": 2.79, "resistivity_times_mean_free_path_1e-16_ohm_m2": 37.3, "lowest_plasma_frequency_eV": 1.28, "highest_plasma_frequency_eV": 2.58, "resistivity_times_mean_free_path_along_best_axis_1e-16_ohm_m2": 24.6, "resistivity_times_mean_free_path_along_worst_axis_1e-16_ohm_m2": 79.6}, "ground_state": {"method": "r²SCAN", "program": "dft", "energy_above_hull_meV_per_atom": 44, "magnetic_order": "none"}, "notes_on_the_results": {"notes": ["The plasma frequency is 2.58 eV along b, 1.93 along c and 1.28 along a, with a root mean square of 2.00. On their own k-mesh, these sums have 0.51 states per eV and atom at the Fermi level.", "The resistivity times λ is 24.6 × 10⁻¹⁶ Ω m² along b, 36.8 along c and 79.6 along a, with a harmonic mean of 37.3."]}, "run_times": {"this_property": ["r²SCAN single point with band energies, 15 runs (28 atoms, 105 k-points): from 37 s (bands at 30 k-points) to 8.4 min (bands at 624 k-points) on 16 vCPUs, summing to 43 min.", "BoltzTraP2, band interpolation and Boltzmann transport, 6 runs (28 atoms, 12 bands): from 2 s (30 irreducible k-points) to 34 s (2,499 irreducible k-points) on 4 vCPUs (AMD EPYC), summing to 47 s.", "Together these used 11 vCPU-hours."]}}